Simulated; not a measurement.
{"series": "Ions by the loss of F from RuOFₙ, in the gas", "what_changes": "the number of F ligands, n", "about": "These values are gathered from the members' own records, and the series may have further members that aren't given here. A pair of members is compared in the methods that have both. The methods disagree on it if two put it in opposite orders, each by more than any stated margin, and it's otherwise too close to tell if one is within that margin. Signs are counted likewise. A percentage is null where the mean size is within the margin. Agreement between methods doesn't show that they're right.", "quantities": [{"quantity": "the threshold at 0 K of dissociative attachment, with the electron on what is lost, in eV", "methods_and_checks": ["A threshold is the least energy that an electron has to bring for the parts at rest, with no barrier or resonance calculated, and a negative one means that the step gives out energy. Single points in PySCF, in a triple-zeta basis with diffuse functions (quadruple zeta for CCSD(T)), on ωB97X-D3(BJ) structures, with a shared spin–orbit shift and, unless the value is vertical, zero-point energy. A member may never have been made. Each ion has the lowest form that any start reached. Other isomers weren't searched for, and may lie lower. Thresholds of attachment aren't checked against measurements."], "members": [{"member": "e⁻ + RuOF → RuO + F⁻", "note": "The methods disagree on the spin of RuOF: the quartet is lower in r²SCAN-D4, by up to 0.03 eV. The relaxed RuOF is taken as the doublet in every method. In the reference determinant of B2GP-PLYP-D3(BJ), RuOF is a mixture of spins (⟨S²⟩ is 0.97, against 0.75 for a pure doublet), which makes B2GP-PLYP-D3(BJ) less sure.", "ωB97M-V": 1.46, "PBE0-D3(BJ)": 1.19, "r²SCAN-D4": 1.21, "B2GP-PLYP-D3(BJ)": 1.31, "CCSD(T)": 1.5}, {"member": "e⁻ + RuOF2 → RuOF + F⁻", "note": "The methods disagree on the spin of RuOF: the quartet is lower in r²SCAN-D4, by up to 0.03 eV. The relaxed RuOF is taken as the doublet in every method. In the reference determinant of B2GP-PLYP-D3(BJ), RuOF is a mixture of spins (⟨S²⟩ is 0.97, against 0.75 for a pure doublet), which makes B2GP-PLYP-D3(BJ) less sure.", "ωB97M-V": 0.8, "PBE0-D3(BJ)": 0.96, "r²SCAN-D4": 1.26, "B2GP-PLYP-D3(BJ)": 0.92, "CCSD(T)": 0.85}, {"member": "e⁻ + RuOF3 → RuOF2 + F⁻", "ωB97M-V": -0.41, "PBE0-D3(BJ)": -0.15, "r²SCAN-D4": 0.19, "B2GP-PLYP-D3(BJ)": -0.42, "CCSD(T)": -0.46}, {"member": "e⁻ + RuOF4 → RuOF3 + F⁻", "ωB97M-V": -0.57, "PBE0-D3(BJ)": -0.4, "r²SCAN-D4": 0.02, "B2GP-PLYP-D3(BJ)": -0.23, "CCSD(T)": -0.35}], "agreement": {"margin": 0.05, "all methods": {"on_each_member's_sign": {"agree": 2, "disagree": 1, "too_close_to_tell": 1}, "on_each_pair's_order": {"agree": 4, "disagree": 1, "too_close_to_tell": 1}}, "PBE0-D3(BJ) against ωB97M-V": {"on_each_member's_sign": {"agree": 4, "disagree": 0}, "on_each_pair's_order": {"agree": 6, "disagree": 0}, "mean_difference": 0.08, "mean_absolute_difference_as_percent_of_the_mean_size": 26.5, "mean_absolute_difference_in_changes_between_members_as_percent_of_their_mean_size": 21.9}, "r²SCAN-D4 against ωB97M-V": {"on_each_member's_sign": {"agree": 2, "disagree": 1, "too_close_to_tell": 1}, "on_each_pair's_order": {"agree": 5, "disagree": 0, "too_close_to_tell": 1}, "mean_difference": 0.35, "mean_absolute_difference_as_percent_of_the_mean_size": 58.6, "mean_absolute_difference_in_changes_between_members_as_percent_of_their_mean_size": 36.7}, "B2GP-PLYP-D3(BJ) against ωB97M-V": {"on_each_member's_sign": {"agree": 4, "disagree": 0}, "on_each_pair's_order": {"agree": 5, "disagree": 1}, "mean_difference": 0.075, "mean_absolute_difference_as_percent_of_the_mean_size": 19.1, "mean_absolute_difference_in_changes_between_members_as_percent_of_their_mean_size": 21.9}, "CCSD(T) against ωB97M-V": {"on_each_member's_sign": {"agree": 4, "disagree": 0}, "on_each_pair's_order": {"agree": 5, "disagree": 1}, "mean_difference": 0.065, "mean_absolute_difference_as_percent_of_the_mean_size": 11.1, "mean_absolute_difference_in_changes_between_members_as_percent_of_their_mean_size": 11.2}}}, {"quantity": "the threshold at 0 K of dissociative ionisation, in eV", "methods_and_checks": ["A threshold is the least energy that an electron has to bring for the parts at rest, with no barrier or resonance calculated, and a negative one means that the step gives out energy. Single points in PySCF, in a triple-zeta basis with diffuse functions (quadruple zeta for CCSD(T)), on ωB97X-D3(BJ) structures, with a shared spin–orbit shift and, unless the value is vertical, zero-point energy. A member may never have been made. Each ion has the lowest form that any start reached. Other isomers weren't searched for, and may lie lower. The check that follows covers only the members that are marked as within it. On 16 measured thresholds of dissociative ionisation (of halomethanes, three hydrides and three carbonyls), ωB97M-V is off by a mean of 0.25 eV (2.1%), which passes the limit of 3% that was set beforehand, as do its trends."], "members": [{"member": "e⁻ + RuOF → RuO⁺ + F + 2 e⁻", "note": "The methods disagree on the spin of RuOF: the quartet is lower in r²SCAN-D4, by up to 0.03 eV. The relaxed RuOF is taken as the doublet in every method. The methods disagree on the spin of RuO⁺: the quartet is lower in PBE0-D3(BJ) and r²SCAN-D4, by up to 0.39 eV. The relaxed RuO⁺ is taken as the doublet in every method. Its own record has more doubts.", "ωB97M-V": 13.13, "PBE0-D3(BJ)": 13.22, "r²SCAN-D4": 13.64, "B2GP-PLYP-D3(BJ)": 13.1, "CCSD(T)": 13.37}, {"member": "e⁻ + RuOF2 → RuOF⁺ + F + 2 e⁻", "ωB97M-V": 13.25, "PBE0-D3(BJ)": 13.35, "r²SCAN-D4": 13.75, "B2GP-PLYP-D3(BJ)": 13.21, "CCSD(T)": 13.32}, {"member": "e⁻ + RuOF3 → RuOF2⁺ + F + 2 e⁻", "note": "The methods disagree on the spin of RuOF2⁺: the doublet is lower in ωB97M-V, by up to 0.04 eV. The relaxed RuOF2⁺ is taken as the quartet in every method.", "ωB97M-V": 13.8, "PBE0-D3(BJ)": 13.57, "r²SCAN-D4": 13.66, "B2GP-PLYP-D3(BJ)": 13.78, "CCSD(T)": 13.67}, {"member": "e⁻ + RuOF4 → RuOF3⁺ + F + 2 e⁻", "ωB97M-V": 13.91, "PBE0-D3(BJ)": 13.68, "r²SCAN-D4": 13.76, "B2GP-PLYP-D3(BJ)": 13.91, "CCSD(T)": 13.93}], "agreement": {"margin": 0.05, "all methods": {"on_each_member's_sign": {"agree": 4, "disagree": 0}, "on_each_pair's_order": {"agree": 2, "disagree": 1, "too_close_to_tell": 3}}, "PBE0-D3(BJ) against ωB97M-V": {"on_each_member's_sign": {"agree": 4, "disagree": 0}, "on_each_pair's_order": {"agree": 6, "disagree": 0}, "mean_difference": -0.0675, "mean_absolute_difference_as_percent_of_the_mean_size": 1.2, "mean_absolute_difference_in_changes_between_members_as_percent_of_their_mean_size": 45.3}, "r²SCAN-D4 against ωB97M-V": {"on_each_member's_sign": {"agree": 4, "disagree": 0}, "on_each_pair's_order": {"agree": 3, "disagree": 1, "too_close_to_tell": 2}, "mean_difference": 0.18, "mean_absolute_difference_as_percent_of_the_mean_size": 2.4, "mean_absolute_difference_in_changes_between_members_as_percent_of_their_mean_size": 90.7}, "B2GP-PLYP-D3(BJ) against ωB97M-V": {"on_each_member's_sign": {"agree": 4, "disagree": 0}, "on_each_pair's_order": {"agree": 6, "disagree": 0}, "mean_difference": -0.0225, "mean_absolute_difference_as_percent_of_the_mean_size": 0.2, "mean_absolute_difference_in_changes_between_members_as_percent_of_their_mean_size": 4.5}, "CCSD(T) against ωB97M-V": {"on_each_member's_sign": {"agree": 4, "disagree": 0}, "on_each_pair's_order": {"agree": 5, "disagree": 0, "too_close_to_tell": 1}, "mean_difference": 0.05, "mean_absolute_difference_as_percent_of_the_mean_size": 0.9, "mean_absolute_difference_in_changes_between_members_as_percent_of_their_mean_size": 40.1}}}, {"quantity": "the threshold at 0 K of dissociative attachment, with the electron on what remains, in eV", "methods_and_checks": ["A threshold is the least energy that an electron has to bring for the parts at rest, with no barrier or resonance calculated, and a negative one means that the step gives out energy. Single points in PySCF, in a triple-zeta basis with diffuse functions (quadruple zeta for CCSD(T)), on ωB97X-D3(BJ) structures, with a shared spin–orbit shift and, unless the value is vertical, zero-point energy. A member may never have been made. Each ion has the lowest form that any start reached. Other isomers weren't searched for, and may lie lower. Thresholds of attachment aren't checked against measurements."], "members": [{"member": "e⁻ + RuOF → RuO⁻ + F", "note": "The methods disagree on the spin of RuOF: the quartet is lower in r²SCAN-D4, by up to 0.03 eV. The relaxed RuOF is taken as the doublet in every method. In the reference determinant of B2GP-PLYP-D3(BJ), RuOF is a mixture of spins (⟨S²⟩ is 0.97, against 0.75 for a pure doublet), which makes B2GP-PLYP-D3(BJ) less sure. Its own record has more doubts.", "ωB97M-V": 3.48, "PBE0-D3(BJ)": 3.23, "r²SCAN-D4": 3.23, "B2GP-PLYP-D3(BJ)": 3.49, "CCSD(T)": 3.39}, {"member": "e⁻ + RuOF2 → RuOF⁻ + F", "note": "The methods disagree on the spin of RuOF⁻: in CCSD(T) the singlet, at the neutral's structure, is 0.15 eV below the relaxed quintet that is given, in electronic energy. The methods disagree on the spin of RuOF⁻: the singlet is lower in ωB97M-V, by up to 0.02 eV. The relaxed RuOF⁻ is taken as the quintet in every method. CCSD(T) is unsure, since its triples move it by 0.68 eV for this value. Its own record has more doubts.", "ωB97M-V": 2.2, "PBE0-D3(BJ)": 2.04, "r²SCAN-D4": 2.39, "B2GP-PLYP-D3(BJ)": 2.4, "CCSD(T)": 2.3}, {"member": "e⁻ + RuOF3 → RuOF2⁻ + F", "note": "In the reference determinant of B2GP-PLYP-D3(BJ), RuOF2⁻ is a mixture of spins (⟨S²⟩ is 0.98, against 0.75 for a pure doublet), which makes B2GP-PLYP-D3(BJ) less sure.", "ωB97M-V": 0.29, "PBE0-D3(BJ)": 0.5, "r²SCAN-D4": 1.03, "B2GP-PLYP-D3(BJ)": 0.57, "CCSD(T)": 0.36}, {"member": "e⁻ + RuOF4 → RuOF3⁻ + F", "note": "The methods disagree on the spin of RuOF3⁻: the triplet is lower in r²SCAN-D4, by up to 0.15 eV. The relaxed RuOF3⁻ is taken as the singlet in every method. The methods disagree on the spin of RuOF3⁻: the quintet is lower in r²SCAN-D4, by up to 0.05 eV. The relaxed RuOF3⁻ is taken as the singlet in every method. Its own record has more doubts.", "ωB97M-V": -0.93, "PBE0-D3(BJ)": -0.54, "r²SCAN-D4": 0.3, "B2GP-PLYP-D3(BJ)": -0.27, "CCSD(T)": -0.58}], "agreement": {"margin": 0.05, "all methods": {"on_each_member's_sign": {"agree": 3, "disagree": 1}, "on_each_pair's_order": {"agree": 6, "disagree": 0}}, "PBE0-D3(BJ) against ωB97M-V": {"on_each_member's_sign": {"agree": 4, "disagree": 0}, "on_each_pair's_order": {"agree": 6, "disagree": 0}, "mean_difference": 0.0475, "mean_absolute_difference_as_percent_of_the_mean_size": 14.6, "mean_absolute_difference_in_changes_between_members_as_percent_of_their_mean_size": 15.1}, "r²SCAN-D4 against ωB97M-V": {"on_each_member's_sign": {"agree": 3, "disagree": 1}, "on_each_pair's_order": {"agree": 6, "disagree": 0}, "mean_difference": 0.477, "mean_absolute_difference_as_percent_of_the_mean_size": 34.9, "mean_absolute_difference_in_changes_between_members_as_percent_of_their_mean_size": 33.0}, "B2GP-PLYP-D3(BJ) against ωB97M-V": {"on_each_member's_sign": {"agree": 4, "disagree": 0}, "on_each_pair's_order": {"agree": 6, "disagree": 0}, "mean_difference": 0.287, "mean_absolute_difference_as_percent_of_the_mean_size": 16.7, "mean_absolute_difference_in_changes_between_members_as_percent_of_their_mean_size": 13.4}, "CCSD(T) against ωB97M-V": {"on_each_member's_sign": {"agree": 4, "disagree": 0}, "on_each_pair's_order": {"agree": 6, "disagree": 0}, "mean_difference": 0.107, "mean_absolute_difference_as_percent_of_the_mean_size": 8.8, "mean_absolute_difference_in_changes_between_members_as_percent_of_their_mean_size": 8.9}}}]}